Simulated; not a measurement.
{"material": "PdSn on Si(111)", "family": "metallic compounds on silicon and germanium", "design": {"semiconductor": "Si", "face": "(111)", "contact": "PdSn"}, "name": "PdSn on Si(111)", "semiconductor": "Si", "semiconductor_face": "(111)", "contact": "PdSn", "contact_structure": "relaxed from COD 9008938", "contact_space_group": "Pnma", "spin": "none, so any magnetic order is left out", "terminating_element": null, "segregated_element": null, "method": "Periodic cells of alternating semiconductor and contact, each with two interfaces and its own orientation of the contact, which takes the strain. The learned potential PET-MAD chose each cell's endings and arrangement. Our DFT code then relaxed all but the semiconductor's middle in r²SCAN (PAW, 480 eV). A barrier joins r²SCAN's Fermi level to the bulk's HSE06 band edges through the electrostatic potential in that middle, with spin–orbit coupling in the valence edge. It and the interface energy are means of the cell's two interfaces. The interface energy is against the bulk semiconductor and the strained contact, whose strain energy is the learned potential's, at the chemical potentials given, and against the pure element for any added atoms. A relaxation has settled once its forces are under 0.12 eV/Å and the next step promises under 0.03 eV, or once they are under 0.35 eV/Å and two steps have gained under 0.03 eV.", "check_against_measurements": {"summary": "This method failed its comparison with measurements on such contacts. Against published barriers of 12 compound contacts on Si and Ge, half of them sputtered nitrides and most with one reading, it was 0.30 eV off (root mean square). The difference between two contacts was 0.36 eV off, which is worse than the 0.26 eV of predicting none, and had the right sign in only 7 of 18 pairs that differ by 0.2 eV or more. Three of the nitrides, including the worst miss, had an amorphous layer at the interface, which the calculation lacks, but it fails without them too. SiGe and interface energies are unchecked. So these values are this method's, and aren't known to be a real contact's.", "properties": {}}, "notes": ["every interface is clean and at 0 K; the search lets the outer 3 to 4 Å of each crystal mix, which for a reactive metal can take up most or all of the contact, as that may be only 11 Å thick", "the search is short and can miss the lowest arrangement, and the barriers have no image lowering or band bending", "the k-mesh is shifted to leave out the zone's centre, so states at a band's very edge aren't sampled; a negative barrier means that the Fermi level lies in the band, and its size is rough", "VASP supplied the band edges' small steps from the k-mesh to the true extrema, and the spin–orbit shift"], "electron_barrier_eV": 0.66, "hole_barrier_eV": 0.46, "hse06_band_gap_eV": 1.12, "interface_energy_J_per_m2": 0.57, "values_are": "means over the cells", "cells_without_a_result": 0, "barrier_standard_error_eV": 0.1, "barrier_standard_error_is": "from these cells' scatter", "chemical_potentials_against_the_elements_eV": {"Si": 0.0, "Pd": -0.57, "Sn": -0.57}, "cells": [{"contact_face": "(100)", "contact_strains_percent": [3.2, -2.1], "area_angstrom2": 51.3, "formula": "Pd26Si65Sn20", "electron_barrier_eV": 0.56, "hole_barrier_eV": 0.56, "interface_energy_J_per_m2": 0.53, "k_mesh": [4, 4, 1], "largest_force_eV_per_angstrom": 0.042, "relaxation_settled": true, "thickest_mixed_layer_angstrom": 0.6, "contact_atoms": 46, "contact_atoms_over_3.6_angstrom_from_the_semiconductors": 30, "structure_from_the_learned_potential": {"lattice_angstrom": [[7.693, 0.0, 0.0], [-3.846, 6.662, 0.0], [-1.321, 1.612, 42.411]], "species": ["Pd", "Pd", "Pd", "Pd", "Sn", "Sn", "Sn", "Sn", "Pd", "Pd", "Pd", "Si", "Pd", "Pd", "Si", "Si", "Si", "Si", "Si", "Si", "Si", "Si", "Si", "Si", "Si", "Si", "Si", "Si", "Si", "Si", "Si", "Si", "Si", "Si", "Si", "Si", "Si", "Si", "Si", "Si", "Si", "Si", "Si", "Si", "Si", "Si", "Si", "Si", "Si", "Si", "Si", "Si", "Si", "Si", "Si", "Si", "Si", "Si", "Si", "Si", "Si", "Si", "Si", "Si", "Si", "Si", "Si", "Si", "Si", "Si", "Si", "Si", "Si", "Si", "Pd", "Si", "Si", "Si", "Si", "Pd", "Pd", "Pd", "Pd", "Sn", "Sn", "Sn", "Sn", "Pd", "Pd", "Pd", "Pd", "Sn", "Sn", "Sn", "Sn", "Pd", "Pd", "Pd", "Pd", "Sn", "Sn", "Sn", "Sn", "Pd", "Pd", "Pd", "Pd", "Sn", "Sn", "Sn", "Sn"], "cartesian_positions_angstrom": [[2.289, 1.015, -15.323], [0.276, 4.522, -15.174], [5.526, 0.762, -15.132], [3.526, 4.19, -15.092], [0.104, 2.056, -14.059], [-1.928, 5.397, -13.827], [3.858, 2.073, -13.49], [1.892, 5.488, -13.299], [3.886, 4.378, -11.895], [-0.075, 3.959, -11.87], [6.019, 1.274, -11.837], [0.956, 1.639, -11.531], [-1.777, 6.052, -11.183], [3.389, 1.816, -10.921], [0.622, 6.233, -10.658], [5.616, 3.39, -10.588], [3.518, 6.369, -10.562], [1.947, 3.859, -10.543], [0.061, 6.646, -8.343], [3.831, 6.639, -8.249], [1.93, 3.369, -8.243], [-1.925, 3.339, -8.239], [1.948, 1.102, -7.538], [5.78, 1.114, -7.453], [-0.002, 4.454, -7.45], [3.853, 4.442, -7.43], [1.923, 1.11, -5.104], [0.0, 4.442, -5.104], [5.77, 1.11, -5.104], [3.846, 4.442, -5.104], [3.846, 2.221, -4.318], [1.923, 5.552, -4.318], [0.0, 2.221, -4.318], [-1.923, 5.552, -4.318], [3.846, 2.221, -1.963], [1.923, 5.552, -1.963], [0.0, 2.221, -1.963], [-1.923, 5.552, -1.963], [-1.923, 3.331, -1.178], [-3.846, 6.662, -1.178], [1.923, 3.331, -1.178], [0.0, 6.662, -1.178], [-1.923, 3.331, 1.178], [-3.846, 6.662, 1.178], [1.923, 3.331, 1.178], [0.0, 6.662, 1.178], [0.0, 4.442, 1.963], [1.923, 1.11, 1.963], [3.846, 4.442, 1.963], [5.77, 1.11, 1.963], [0.0, 4.442, 4.318], [1.923, 1.11, 4.318], [3.846, 4.442, 4.318], [5.77, 1.11, 4.318], [1.923, 5.552, 5.104], [3.846, 2.221, 5.104], [-1.923, 5.552, 5.104], [0.0, 2.221, 5.104], [-0.016, 2.207, 7.454], [1.934, 5.55, 7.462], [3.843, 2.228, 7.463], [-1.933, 5.552, 7.466], [0.004, 6.66, 8.207], [1.896, 3.32, 8.225], [-1.919, 3.332, 8.266], [-3.845, 6.667, 8.296], [3.847, 0.014, 10.543], [1.853, 3.299, 10.57], [5.74, 3.364, 10.652], [0.012, 0.024, 10.681], [3.751, 4.424, 11.302], [5.757, 1.12, 11.422], [0.007, 4.481, 11.449], [1.981, 1.108, 11.447], [-1.412, 2.996, 13.23], [3.558, 4.239, 13.61], [5.157, 0.771, 13.698], [2.572, 0.968, 13.755], [0.174, 5.034, 13.774], [-2.173, 5.446, 14.42], [1.34, 2.993, 14.72], [2.288, 5.693, 14.989], [4.14, 2.475, 15.054], [0.538, 0.585, 15.956], [-1.14, 3.549, 16.044], [4.418, 0.304, 16.766], [2.614, 3.726, 17.003], [-1.609, 5.73, 17.817], [0.36, 2.386, 17.99], [2.886, 6.212, 18.021], [4.9, 2.684, 18.033], [2.572, 1.415, 19.193], [0.6, 4.814, 19.193], [4.501, 4.805, 19.813], [6.421, 1.463, 19.939], [-0.947, 6.096, 21.045], [0.987, 2.766, 21.028], [2.257, 5.694, 21.103], [4.152, 2.411, 21.107], [0.657, 0.35, 22.266], [-1.279, 3.691, 22.25], [2.576, 3.694, 22.958], [4.517, 0.372, 22.953], [-1.598, 5.693, 24.116], [0.335, 2.411, 24.084], [2.901, 6.08, 24.19], [4.82, 2.797, 24.206], [2.604, 1.442, 25.292], [0.627, 4.804, 25.385], [4.458, 4.822, 26.062], [6.416, 1.458, 25.978]]}, "structure_relaxed_in_r2scan": {"lattice_angstrom": [[7.693, 0.0, 0.0], [-3.846, 6.662, 0.0], [-1.373, 1.567, 42.346]], "species": ["Pd", "Pd", "Pd", "Pd", "Sn", "Sn", "Sn", "Sn", "Pd", "Pd", "Pd", "Si", "Pd", "Pd", "Si", "Si", "Si", "Si", "Si", "Si", "Si", "Si", "Si", "Si", "Si", "Si", "Si", "Si", "Si", "Si", "Si", "Si", "Si", "Si", "Si", "Si", "Si", "Si", "Si", "Si", "Si", "Si", "Si", "Si", "Si", "Si", "Si", "Si", "Si", "Si", "Si", "Si", "Si", "Si", "Si", "Si", "Si", "Si", "Si", "Si", "Si", "Si", "Si", "Si", "Si", "Si", "Si", "Si", "Si", "Si", "Si", "Si", "Si", "Si", "Pd", "Si", "Si", "Si", "Si", "Pd", "Pd", "Pd", "Pd", "Sn", "Sn", "Sn", "Sn", "Pd", "Pd", "Pd", "Pd", "Sn", "Sn", "Sn", "Sn", "Pd", "Pd", "Pd", "Pd", "Sn", "Sn", "Sn", "Sn", "Pd", "Pd", "Pd", "Pd", "Sn", "Sn", "Sn", "Sn"], "cartesian_positions_angstrom": [[2.283, 1.032, -15.242], [0.282, 4.517, -15.189], [5.564, 0.782, -15.135], [3.614, 4.202, -15.062], [0.103, 2.081, -13.991], [-1.873, 5.417, -13.757], [3.914, 2.08, -13.466], [1.913, 5.482, -13.332], [3.932, 4.384, -11.915], [-0.093, 4.042, -11.837], [6.007, 1.281, -11.834], [0.925, 1.674, -11.519], [-1.824, 6.14, -11.117], [3.36, 1.869, -10.916], [0.633, 6.245, -10.643], [5.629, 3.353, -10.595], [3.422, 6.343, -10.555], [1.944, 3.951, -10.532], [0.066, 6.618, -8.316], [3.824, 6.628, -8.251], [1.929, 3.355, -8.247], [-1.933, 3.326, -8.24], [1.949, 1.086, -7.546], [5.774, 1.101, -7.451], [-0.003, 4.432, -7.448], [3.846, 4.432, -7.427], [1.923, 1.11, -5.104], [0.0, 4.442, -5.104], [5.77, 1.11, -5.104], [3.846, 4.442, -5.104], [3.846, 2.221, -4.318], [1.923, 5.552, -4.318], [0.0, 2.221, -4.318], [-1.923, 5.552, -4.318], [3.846, 2.221, -1.963], [1.923, 5.552, -1.963], [0.0, 2.221, -1.963], [-1.923, 5.552, -1.963], [-1.923, 3.331, -1.178], [-3.846, 6.662, -1.178], [1.923, 3.331, -1.178], [0.0, 6.662, -1.178], [-1.923, 3.331, 1.178], [-3.846, 6.662, 1.178], [1.923, 3.331, 1.178], [0.0, 6.662, 1.178], [0.0, 4.442, 1.963], [1.923, 1.11, 1.963], [3.846, 4.442, 1.963], [5.77, 1.11, 1.963], [0.0, 4.442, 4.318], [1.923, 1.11, 4.318], [3.846, 4.442, 4.318], [5.77, 1.11, 4.318], [1.923, 5.552, 5.104], [3.846, 2.221, 5.104], [-1.923, 5.552, 5.104], [0.0, 2.221, 5.104], [0.005, 2.224, 7.458], [1.947, 5.564, 7.464], [3.864, 2.247, 7.465], [-1.918, 5.564, 7.467], [0.016, 6.681, 8.202], [1.918, 3.34, 8.232], [-1.896, 3.347, 8.275], [-3.83, 6.684, 8.289], [3.873, 0.062, 10.539], [1.89, 3.341, 10.582], [5.784, 3.388, 10.662], [0.034, 0.061, 10.671], [3.799, 4.468, 11.312], [5.786, 1.142, 11.44], [0.04, 4.527, 11.427], [1.995, 1.152, 11.446], [-1.455, 2.992, 13.302], [3.84, 4.352, 13.626], [5.107, 0.741, 13.702], [2.563, 1.022, 13.753], [0.245, 4.981, 13.75], [-2.004, 5.51, 14.532], [1.151, 2.889, 14.825], [2.314, 5.628, 14.954], [4.036, 2.477, 15.045], [0.502, 0.514, 16.024], [-1.219, 3.501, 16.094], [4.414, 0.286, 16.716], [2.558, 3.702, 16.965], [-1.631, 5.712, 17.791], [0.325, 2.364, 17.996], [2.825, 6.158, 18.02], [4.818, 2.659, 18.031], [2.536, 1.386, 19.198], [0.55, 4.805, 19.213], [4.47, 4.785, 19.777], [6.371, 1.44, 19.914], [-1.008, 6.067, 21.041], [0.954, 2.746, 21.007], [2.26, 5.676, 21.085], [4.129, 2.403, 21.088], [0.64, 0.339, 22.284], [-1.29, 3.662, 22.244], [2.562, 3.677, 22.922], [4.5, 0.35, 22.891], [-1.596, 5.671, 24.092], [0.322, 2.397, 24.098], [2.836, 6.072, 24.17], [4.791, 2.764, 24.186], [2.558, 1.422, 25.272], [0.596, 4.775, 25.39], [4.438, 4.801, 26.002], [6.389, 1.438, 25.96]]}}, {"contact_face": "(110)", "contact_strains_percent": [5.6, 3.2], "area_angstrom2": 51.3, "formula": "Pd19Si59Sn14", "electron_barrier_eV": 0.76, "hole_barrier_eV": 0.36, "interface_energy_J_per_m2": 0.61, "rough_electron_barriers_at_the_semiconductors_upper_and_lower_faces_from_the_field_in_its_middle_eV": [0.82, 0.7], "depth_of_the_deepest_atom_whose_bonding_differs_from_the_bulks_angstrom": 3.9, "k_mesh": [4, 4, 1], "largest_force_eV_per_angstrom": 0.093, "relaxation_settled": true, "thickest_mixed_layer_angstrom": 0.6, "contact_atoms": 33, "contact_atoms_over_3.6_angstrom_from_the_semiconductors": 16, "structure_from_the_learned_potential": {"lattice_angstrom": [[0.0, 6.662, 0.0], [-7.693, 0.0, 0.0], [1.316, 1.841, 35.434]], "species": ["Pd", "Pd", "Sn", "Sn", "Pd", "Pd", "Sn", "Sn", "Pd", "Pd", "Si", "Pd", "Si", "Pd", "Si", "Si", "Si", "Si", "Si", "Si", "Si", "Si", "Si", "Si", "Si", "Si", "Si", "Si", "Si", "Si", "Si", "Si", "Si", "Si", "Si", "Si", "Si", "Si", "Si", "Si", "Si", "Si", "Si", "Si", "Si", "Si", "Si", "Si", "Si", "Si", "Si", "Si", "Si", "Si", "Si", "Si", "Si", "Si", "Si", "Si", "Si", "Si", "Si", "Si", "Si", "Si", "Si", "Si", "Si", "Si", "Pd", "Si", "Pd", "Pd", "Sn", "Sn", "Pd", "Pd", "Sn", "Sn", "Pd", "Pd", "Sn", "Sn", "Pd", "Pd", "Sn", "Sn", "Pd", "Pd", "Sn", "Sn"], "cartesian_positions_angstrom": [[-5.482, 3.685, -14.059], [-1.541, 0.215, -13.948], [-6.55, 1.084, -13.398], [-3.374, 2.123, -13.139], [-4.37, 6.237, -12.632], [-0.726, 2.796, -12.572], [-6.476, 4.773, -11.761], [-1.979, 5.302, -11.627], [-0.002, 0.288, -10.833], [-2.951, 2.848, -10.608], [-4.276, 0.805, -10.503], [-5.968, 2.545, -10.507], [-0.684, 2.423, -10.214], [-4.451, 5.09, -9.956], [0.002, 6.666, -8.432], [-5.749, 3.34, -8.297], [-1.835, 3.259, -8.238], [-3.855, 0.067, -8.192], [-3.799, 4.429, -7.53], [-5.815, 1.115, -7.448], [-7.652, 4.479, -7.481], [-1.864, 1.063, -7.434], [-5.77, 1.11, -5.104], [0.0, 4.442, -5.104], [-1.923, 1.11, -5.104], [-3.846, 4.442, -5.104], [-3.846, 2.221, -4.318], [-5.77, 5.552, -4.318], [0.0, 2.221, -4.318], [-1.923, 5.552, -4.318], [-3.846, 2.221, -1.963], [-5.77, 5.552, -1.963], [0.0, 2.221, -1.963], [-1.923, 5.552, -1.963], [-1.923, 3.331, -1.178], [-3.846, 6.662, -1.178], [-5.77, 3.331, -1.178], [0.0, 6.662, -1.178], [-1.923, 3.331, 1.178], [-3.846, 6.662, 1.178], [-5.77, 3.331, 1.178], [0.0, 6.662, 1.178], [0.0, 4.442, 1.963], [-1.923, 1.11, 1.963], [-3.846, 4.442, 1.963], [-5.77, 1.11, 1.963], [0.0, 4.442, 4.318], [-1.923, 1.11, 4.318], [-3.846, 4.442, 4.318], [-5.77, 1.11, 4.318], [-5.77, 5.552, 5.104], [0.0, 2.221, 5.104], [-1.923, 5.552, 5.104], [-3.846, 2.221, 5.104], [-3.861, 2.202, 7.45], [-1.925, 5.553, 7.459], [-0.021, 2.223, 7.471], [-5.756, 5.558, 7.473], [-5.772, 3.325, 8.228], [-1.967, 3.332, 8.237], [-7.695, 6.658, 8.246], [-3.825, 6.663, 8.292], [-5.79, 3.32, 10.585], [-2.039, 3.314, 10.608], [-7.696, 0.016, 10.608], [-3.786, 0.011, 10.673], [-0.08, 4.418, 11.281], [-5.753, 1.096, 11.355], [-3.949, 4.476, 11.543], [-1.859, 1.152, 11.543], [-2.142, 3.904, 13.218], [-7.278, 3.679, 13.454], [-0.816, 1.439, 13.725], [-4.959, 4.596, 13.78], [-5.894, 0.629, 13.954], [-2.74, 6.296, 14.362], [-0.034, 5.47, 15.03], [-3.904, 2.102, 15.145], [-1.38, 3.072, 15.756], [-5.85, 3.761, 16.158], [-7.061, 1.317, 16.495], [-3.33, 4.727, 16.666], [-4.362, 0.577, 17.256], [-1.122, 6.177, 17.525], [-2.25, 2.145, 18.152], [-6.13, 5.467, 18.248], [-7.187, 2.738, 18.867], [-3.98, 3.931, 19.204], [-4.974, 1.324, 19.826], [-1.193, 4.626, 19.77], [-2.277, 0.56, 20.345], [-6.87, 6.262, 20.735]]}, "structure_relaxed_in_r2scan": {"lattice_angstrom": [[0.0, 6.662, 0.0], [-7.693, 0.0, 0.0], [1.339, 1.979, 35.501]], "species": ["Pd", "Pd", "Sn", "Sn", "Pd", "Pd", "Sn", "Sn", "Pd", "Pd", "Si", "Pd", "Si", "Pd", "Si", "Si", "Si", "Si", "Si", "Si", "Si", "Si", "Si", "Si", "Si", "Si", "Si", "Si", "Si", "Si", "Si", "Si", "Si", "Si", "Si", "Si", "Si", "Si", "Si", "Si", "Si", "Si", "Si", "Si", "Si", "Si", "Si", "Si", "Si", "Si", "Si", "Si", "Si", "Si", "Si", "Si", "Si", "Si", "Si", "Si", "Si", "Si", "Si", "Si", "Si", "Si", "Si", "Si", "Si", "Si", "Pd", "Si", "Pd", "Pd", "Sn", "Sn", "Pd", "Pd", "Sn", "Sn", "Pd", "Pd", "Sn", "Sn", "Pd", "Pd", "Sn", "Sn", "Pd", "Pd", "Sn", "Sn"], "cartesian_positions_angstrom": [[-5.516, 3.558, -14.093], [-1.544, 0.087, -14.024], [-6.53, 0.966, -13.451], [-3.337, 2.037, -13.163], [-4.36, 6.186, -12.564], [-0.687, 2.683, -12.66], [-6.441, 4.619, -11.785], [-1.914, 5.337, -11.595], [0.157, 0.221, -10.832], [-2.864, 2.92, -10.664], [-4.168, 0.848, -10.504], [-5.932, 2.512, -10.373], [-0.631, 2.358, -10.291], [-4.491, 5.089, -9.926], [0.009, 6.675, -8.413], [-5.778, 3.393, -8.211], [-1.874, 3.26, -8.284], [-3.85, 0.084, -8.201], [-3.793, 4.447, -7.51], [-5.81, 1.136, -7.455], [-7.708, 4.492, -7.483], [-1.863, 1.079, -7.44], [-5.77, 1.11, -5.104], [0.0, 4.442, -5.104], [-1.923, 1.11, -5.104], [-3.846, 4.442, -5.104], [-3.846, 2.221, -4.318], [-5.77, 5.552, -4.318], [0.0, 2.221, -4.318], [-1.923, 5.552, -4.318], [-3.846, 2.221, -1.963], [-5.77, 5.552, -1.963], [0.0, 2.221, -1.963], [-1.923, 5.552, -1.963], [-1.923, 3.331, -1.178], [-3.846, 6.662, -1.178], [-5.77, 3.331, -1.178], [0.0, 6.662, -1.178], [-1.923, 3.331, 1.178], [-3.846, 6.662, 1.178], [-5.77, 3.331, 1.178], [0.0, 6.662, 1.178], [0.0, 4.442, 1.963], [-1.923, 1.11, 1.963], [-3.846, 4.442, 1.963], [-5.77, 1.11, 1.963], [0.0, 4.442, 4.318], [-1.923, 1.11, 4.318], [-3.846, 4.442, 4.318], [-5.77, 1.11, 4.318], [-5.77, 5.552, 5.104], [0.0, 2.221, 5.104], [-1.923, 5.552, 5.104], [-3.846, 2.221, 5.104], [-3.825, 2.181, 7.443], [-1.908, 5.526, 7.455], [0.01, 2.205, 7.468], [-5.731, 5.534, 7.472], [-5.726, 3.295, 8.225], [-1.932, 3.304, 8.243], [-7.674, 6.632, 8.222], [-3.801, 6.641, 8.278], [-5.69, 3.286, 10.587], [-1.965, 3.286, 10.616], [-7.651, -0.031, 10.572], [-3.729, -0.04, 10.658], [0.029, 4.377, 11.208], [-5.695, 1.045, 11.312], [-3.843, 4.435, 11.546], [-1.806, 1.1, 11.503], [-2.454, 3.992, 13.551], [-7.614, 3.746, 13.448], [-0.994, 1.496, 13.767], [-5.231, 4.65, 13.647], [-6.118, 0.696, 13.9], [-2.906, 6.412, 14.326], [-0.141, 5.514, 15.062], [-4.079, 2.114, 15.101], [-1.438, 3.001, 15.904], [-5.858, 3.87, 16.077], [-6.966, 1.348, 16.53], [-3.25, 4.803, 16.695], [-4.314, 0.619, 17.272], [-1.074, 6.243, 17.579], [-2.256, 2.15, 18.343], [-6.099, 5.48, 18.212], [-7.224, 2.796, 18.873], [-3.97, 4.01, 19.2], [-5.031, 1.424, 19.783], [-1.183, 4.698, 19.829], [-2.309, 0.578, 20.485], [-6.818, 6.268, 20.705]]}}], "notes_on_the_results": {"notes": ["the chemical potentials given are in the middle of the range that the two crystals allow; the search could add or remove atoms at those, as if from a reservoir, and the interface energy includes what that gained; had the two crystals been their only source, with pure elements left over, the same cells would give about 1.1 J/m², or less if those elements reacted in turn"]}, "run_times": ["structure search with the learned potential PET-MAD, 2 runs (92 to 111 atoms): 557 to 724 s each on 16 vCPUs (AMD EPYC).", "r²SCAN relaxation in our DFT code, 2 runs (92 to 111 atoms): 107 to 146 s each on 16 vCPUs (Intel Xeon).", "r²SCAN single point in our DFT code (111 atoms): 316 s on 16 vCPUs (AMD EPYC).", "r²SCAN single point in our DFT code (92 atoms): 86 s on 16 vCPUs (AMD EPYC)."]}